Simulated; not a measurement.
{"formula": "Zn4P6N12S", "space_group": "I-43m", "property": "point defect", "of": {"defect": "interstitial S"}, "method": {"name": "HSE06 supercell at one k-point, with the atoms held where r²SCAN left them after a search in PBEsol, and corrected for its size", "program": "VASP 6.6.1, with our DFT code for the band gap and the permittivities, and pydefect 0.10.1 for the correction"}, "notes": ["VASP then ran HSE06 on six of the defect's structures and on the perfect cell, with the atoms held. Those are the states that were stable in r²SCAN or might become so, and the hybrid hasn't tested any other charge. The valence-band top is the perfect cell's highest level, moved by r²SCAN's step from its k-point to the true top, and the gap of 5.8 eV is HSE06's by our DFT code.", "Each charge's spin was chosen at a k-point that splits degenerate levels, and in PBEsol unless another came close there, so a higher one may be the true one. Only its likeliest places were calculated, so a lower one may have been missed. Only the nearest neighbours are listed, so longer bonds may be left out.", "The remaining notes are on the crystal's structure and ground state.", "The gap in r²SCAN is typically 20 to 30% too narrow, by our tests."], "caution": "Some of these results are doubtful; see the notes after them.", "values": {"host_band_gap_eV": 5.83, "stable_charges": [2, 1, 0, -1, -2], "transition_levels": [{"charges": "+2/+1", "above_valence_band_eV": 0.09, "below_conduction_band_eV": 5.73}, {"charges": "+1/0", "above_valence_band_eV": 1.31, "below_conduction_band_eV": 4.51}, {"charges": "0/-1", "above_valence_band_eV": 4.2, "below_conduction_band_eV": 1.62}, {"charges": "-1/-2", "above_valence_band_eV": 4.84, "below_conduction_band_eV": 0.99}]}, "structure": {"cell": {"a": 8.176}, "sites": [["Zn", "8c", 0.1658, 0.1658, 0.1658], ["P", "12d", 0.25, 0.5, 0], ["N", "24g", 0.1401, 0.1401, 0.41], ["S", "2a", 0, 0, 0]], "relaxed_in": "r²SCAN", "starting_structure": "a calculated one from the Materials Project"}, "ground_state": {"method": "r²SCAN", "program": "our DFT code", "energy_above_hull_meV_per_atom": 0, "magnetic_order": "none"}, "notes_on_the_results": {"notes": ["Charges from +2 to −2 were calculated, in a supercell of 92 atoms whose images lie 11.6 Å apart. There, at one mean-value k-point, away from Γ, VASP relaxed 24 defect structures with PBEsol, and then, with r²SCAN, the best at each charge that the defect held. A relaxation stops, often at its first step in the second functional, once it is predicted to gain under 4 meV more in the first or 8 meV in the second, and that gain is counted. One that runs out of steps may have up to 50 meV left. The size correction (after Kumagai and Oba) uses a static permittivity of 8.1.", "As the Fermi level rises through the gap, the defect's charge goes from +2 to +1, then 0, then −1, then −2. (+2/+1) lies 0.09 eV above the valence-band top and 5.73 eV below the conduction-band bottom. (+1/0) lies 1.31 eV above the valence-band top and 4.51 eV below the conduction-band bottom. (0/−1) lies 4.20 eV above the valence-band top and 1.62 eV below the conduction-band bottom. (−1/−2) lies 4.84 eV above the valence-band top and 0.99 eV below the conduction-band bottom.", "Counting from the valence-band top, the study from r²SCAN's energies, in the same gap, has (+2/+1) at 0.37 eV; (+1/0) at 1.40 eV; (0/−1) at 4.07 eV; (−1/−2) at 4.94 eV.", "At a charge of −2, it has 4 Zn at 2.32 to 2.46 Å, 1 S at 2.74 Å and 3 N at 2.78 Å. At a charge of −1, with one unpaired electron and 88% of the atoms' spin on two S, it has 3 Zn at 2.18 to 2.36 Å and 1 S at 2.60 Å, and one S atom has moved 1.4 Å away from it. At a charge of 0, it has 1 S at 2.08 Å and 2 Zn at 2.23 to 2.37 Å, and one S atom has moved 1.2 Å away from it. At a charge of +1, with one unpaired electron and 83% of the atoms' spin on two S, it has 1 S at 1.98 Å and 1 Zn at 2.30 Å, and one S atom has moved 1.1 Å away from it. At a charge of +2, with two unpaired electrons and 72% of the atoms' spin on two S, it has 1 S at 1.92 Å, and one S atom has moved 1.1 Å away from it.", "That near the valence-band top, and at so high a charge, (+2/+1) may not lie in the gap at all, given the error of the correction for the cell's size.", "HSE06 often makes so wide a gap too narrow, by a few tenths of an eV or, in the widest, by over 2 eV, so levels may lie further from one edge or both than is given, and one just inside the true gap may be missed."], "on_the_method": {"known_error": "This sort of defect wasn't checked systematically, but donors' levels deeper than 0.1 eV were 0.3 eV from measured ones on average, and anion vacancies' 0.5 eV."}}, "run_times": {"this_property": ["Our DFT code, r²SCAN single point (23 atoms, 32 k-points): 10 s on 4 vCPUs (AMD EPYC).", "Our DFT code, HSE06 single point with band energies (23 atoms, 3×3×3 k-mesh, bands at 4 k-points): 62 s on 16 vCPUs (AMD EPYC).", "Our DFT code, r²SCAN single point with band energies (23 atoms, 4×4×4 k-mesh, bands at 4 k-points): 13 s on 4 vCPUs (AMD EPYC).", "Our DFT code, r²SCAN DFPT Γ-point phonons, permittivity and Born charges with their ground state (23 atoms, 32 k-points, further k-points of its own for the field's response): 43 s on 16 vCPUs (AMD EPYC).", "pydefect, finite-size charge corrections, 31 runs: 2 to 4 s each on 4 vCPUs, summing to 65 s.", "Its runs, timed or not, include those on the perfect crystal, and the semilocal search for the defect's structures."]}}